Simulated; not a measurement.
{"formula": "KGdBeS3", "space_group": "Cmcm", "property": "band gap", "method": {"name": "HSE06, without phonons or spin–orbit coupling", "program": "dft", "known_error": "In our tests on 150 semiconductors to which it gave 1 to 4 eV, HSE06 missed the measured gap by 0.3 eV on average, and was up to about 1 eV too narrow in ionic ones."}, "notes": ["Whether the gap is direct is judged in the zone of the magnetic cell, which is twice as large as the crystal's primitive cell and folds its bands.", "HSE06 with spin–orbit coupling isn't set up here for magnets.", "The remaining notes are on the crystal's structure and ground state.", "r²SCAN can choose the wrong magnetic order, or give one to a crystal that really has none."], "structure": {"cell": {"a": 3.91, "b": 13.952, "c": 10.56}, "sites": [["K", "4c", 0, 0.2588, 0.25], ["Gd", "4a", 0, 0, 0], ["Be", "4c", 0, 0.5417, 0.25], ["S", "4c", 0, 0.9464, 0.25], ["S", "8f", 0, 0.3785, 0.5843]], "relaxed_in": "r²SCAN", "starting_structure": "a calculated one from the Open Quantum Materials Database"}, "values": {"band_gap_eV": 3.54, "gap_type": "indirect", "least_direct_gap_eV": 3.64, "band_gap_with_spin_orbit_eV": null}, "ground_state": {"method": "r²SCAN", "program": "dft", "energy_above_hull_meV_per_atom": 69, "band_gap_eV": 3.01, "magnetic_order": "antiferromagnetic"}, "run_times": {"this_property": ["HSE06 single point with band energies (24 atoms, 12 k-points, bands at 8 k-points, spin-polarised): 40 s on 16 vCPUs (Intel Xeon)."]}}